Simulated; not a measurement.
{"formula": "Cs2PbYbCl6", "space_group": "Fm-3m", "property": "Bader charges", "method": {"name": "r²SCAN+rVV10, with Bader's analysis of the density", "program": "our DFT code", "known_error": "In our tests on over 100 crystals, our DFT code's and VASP's mean charges of an element differed by 0.01 e in the median, and by about 0.3 e at most, in perchlorates, where our DFT code's match a calculation with all the electrons."}, "notes": ["A Bader charge is not an oxidation state: in a salt it's usually smaller, and in an alloy it also counts how the atoms share the space.", "Our own script averages the atoms' charges, and gives any maximum of the density on a bond between two like atoms of a non-metal or metalloid to those atoms.", "The values leave out spin–orbit coupling.", "The remaining notes are on the crystal's structure and ground state.", "r²SCAN binds trivalent Yb too weakly, by about 0.6 eV for each Yb atom beyond its usual error, and divalent YbCl₂ by 0.4, in our tests against measurement.", "r²SCAN puts ytterbium's filled 4f states too high, so the real gap may be much wider than r²SCAN's.", "With spin–orbit coupling a gap in r²SCAN+rVV10 is usually too narrow, so it needn't be nearer the real one than the gap without."], "structure": {"cell": {"a": 11.003}, "sites": [["Cs", "8c", 0.25, 0.25, 0.25], ["Pb", "4a", 0, 0, 0], ["Yb", "4b", 0.5, 0.5, 0.5], ["Cl", "24e", 0.2576, 0, 0]], "relaxed_in": "r²SCAN+rVV10", "starting_structure": "a calculated one from the Open Quantum Materials Database"}, "values": {"mean_charges_e": {"Cs": 0.89, "Pb": 1.3, "Yb": 1.61, "Cl": -0.78}, "mean_basin_volumes_Å3": {"Cs": 41.6, "Pb": 23.1, "Yb": 15.4, "Cl": 34.9}}, "ground_state": {"method": "r²SCAN+rVV10", "program": "our DFT code", "energy_above_hull_meV_per_atom": 26, "magnetic_order": "none"}, "notes_on_the_results": {"notes": ["The remaining notes are on the crystal's structure and ground state.", "Spin–orbit coupling takes the ground state's density of states at the Fermi level from 0.00 to 1.86 per eV per atom."]}, "run_times": {"this_property": ["Our DFT code, r²SCAN+rVV10 single point with Bader charges (10 atoms, 5×5×5 k-mesh): 36 s on 4 vCPUs (Intel Xeon)."]}}